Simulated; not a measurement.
{"what": "The least recoil energy that knocks SiHCl₂ off a surface, as in sputtering and in the ion step of plasma atomic layer etching", "surface": "Si₀.₅Ge₀.₅(100)-(2×1), with one H on each dimer atom, then modified (added HCl: 6 in the cell, or 4.9 per nm²)", "kick": "It's given to the group SiHCl₂, led by its Si, along the outward normal. All its atoms get the same velocity, whereas a real collision usually hits one. Of a recoil of the Si alone, only 28% would be the motion of the group as a whole, so its threshold could be quite different.", "series": "Other records change the material, its ending, the modifier, its coverage, the kicked atoms or the angle.", "method": "Born–Oppenheimer molecular dynamics in plane-wave PAW DFT, with r²SCAN in VASP, a cutoff of 400 eV and no dipole correction. It has a shifted 2×2 mesh, Gaussian smearing of 0.08 eV, whose free energy it follows, and the PAW files Cl, Ge, H and Si.", "search": "The kicked atoms are given one common velocity, and the rest start still, at 0 K. Velocity Verlet moves them on VASP's forces, with no thermostat and a time step that keeps each move under about 0.1 Å. As bonds stretch, the electrons are solved again from spin-polarised starts, and a lower state is taken. A trial near the threshold then goes back to about where that state became the lower. The energy that it still gains is added to the outward motion of the kicked atoms and their ligands. A trial ends once the leading atom has turned back, or has come clear, with whatever it carries, by 2.5 Å more than the covalent radii's sum and at least 4 Å, or by 0.8 Å less once it's over the whole slab and pulled by under 0.2 eV/Å. One that does neither in 1.6 ps or 700 steps, or that nears the slab's next image, counts as not leaving. One that is clear counts as leaving if it has energy to spare. That is its kinetic energy along the normal, less the binding that remains and the numerical drift of the total energy, of which a hot molecule, or one with atoms that weren't kicked, is charged only its rise's share. The binding comes from the slab and the fragment calculated apart, each neutral and as it stands. Kicks are tried until one that takes it off and one that doesn't lie within 6%. That assumes that a stronger kick never does less, which can fail where the atom runs into others or can take them with it. Where that seemed likely, a weaker kick was tried too.", "limits": "This is one site and one direction, and counts only the first flight. What leaves is taken to be neutral, and the electrons stay in their lowest state that was found. Their total spin is free to change, which a real flight may be too quick for, and would then cost more. There are no vibrations, which would spread the threshold, and no spin–orbit coupling, which would lower it for a heavy open-shell atom. It isn't the ion energy at which sputtering begins, since an ion passes on only part of its energy, and that has to be turned outwards.", "check_against_measurements": "Three thresholds in r²SCAN were checked against electron-beam damage. A threshold's largest part is the energy to free an atom, which was checked by 24 elements' cohesive energies, without zero-point or spin–orbit terms. In r²SCAN those are a mean of 0.36 eV (6%) off, and the differences between elements 0.51 eV (25%), of which 94% have the right sign. The three thresholds meet the marks that were set beforehand, and those differences miss theirs, of 20%. Neither check has a surface of this sort, so it's unchecked.", "slab": "Cl₆Ge₂₈H₃₀Si₂₈, over 122 Å². The slab was cut from the bulk crystal, with 7 atomic layers and an H-capped back. The lowest 2 layers and their H are held. Of the surface before its modification: The alloy is one random arrangement, with each layer half Ge and every dimer Si–Ge, whereas Ge gathers at a real face. The modified layer is the lowest, in r²SCAN+rVV10 in our DFT code, of those that learned potentials proposed after 13,200 trial structures. A plasma leaves a layer that is less ordered, and often thicker. Its lattice is r²SCAN+rVV10's, from our DFT code. Its free atoms were relaxed in r²SCAN in VASP, to a largest force of 0.04 eV/Å.", "threshold_in_r²SCAN": {"eV": 2.84, "between_eV": [2.766, 2.918], "found": "as the middle of those two kicks, to within 2.7%", "the_Si_leaves_just_above_it_as": "SiHCl₂", "ratio_to_the_frozen_removal_energy": 1.16}, "the_kicked_atoms": {"about": "In r²SCAN, before the kick. Bonds are judged by distance, up to 1.25 times the covalent radii's sum, but none is counted between a compound's cations, and only one for an H on a non-metal. Bader's charges scatter by about 0.1 e between like atoms, and divide a bond between the host's own atoms unreliably.", "kicked_mass_Da": 100.0, "depth_of_the_Si_under_the_highest_atom_Å": 2.42, "bonds_to_the_rest_Å": {"Si–Ge": [2.44]}, "bonds_within_the_group_Å": {"Si–H": [1.47], "Si–Cl": [2.05, 2.06]}, "Bader_charges_e": {"the_kicked_Si": 2.08, "the_whole_group": -0.01, "mean_of_the_atoms_that_hold_it": {"Ge": -0.11}}, "the_slab's_gap_on_these_k_points_eV": 1.89}, "frozen_removal_energy": {"about": "The energy to take the kicked atoms far away with every atom frozen, theirs and the slab's, as single points on the r²SCAN structure. The slab and the free atoms are each neutral, and each the lowest that a few starting spins led to. The other methods start from r²SCAN's electronic states, and only rVV10 has long-range dispersion. Nothing relaxes, so it's more than a desorption energy.", "eV": {"r²SCAN": 2.45, "r²SCAN+rVV10": 2.83, "PBEsol": 2.57, "RPBE": 1.61, "HSE06": 2.31}, "the_methods": "agree that it costs energy", "spread_eV": 1.23, "spread_%_of_r²SCAN's": 50.1, "moments_in_r²SCAN_μB": {"free SiHCl₂": 1, "the slab that is left": 1.0}}, "trials_in_r²SCAN": [{"kick_eV": 2.766, "outcome": "the Si turned back", "after_fs": 562, "steps_calculated": 262, "highest_rise_of_the_group's_centre_Å": 2.48, "gained_by_changes_of_spin_state_eV": 0.04, "drift_of_the_total_energy_%_of_the_kick": -3.6}, {"kick_eV": 2.918, "outcome": "SiHCl₂ leaves", "after_fs": 445, "steps_calculated": 209, "highest_rise_of_the_group's_centre_Å": 3.27, "binding_that_remains_eV": 0.05, "spare_eV": 0.09, "gained_by_changes_of_spin_state_eV": 0.04, "drift_of_the_total_energy_%_of_the_kick": -3.8}, {"kick_eV": 3.079, "outcome": "SiHCl₂ leaves", "after_fs": 318, "steps_calculated": 153, "highest_rise_of_the_group's_centre_Å": 3.33, "binding_that_remains_eV": 0.05, "spare_eV": 0.22, "drift_of_the_total_energy_%_of_the_kick": -3.8}, {"kick_eV": 3.73, "outcome": "SiHCl₂ leaves", "after_fs": 219, "steps_calculated": 108, "highest_rise_of_the_group's_centre_Å": 3.67, "binding_that_remains_eV": 0.04, "spare_eV": 0.9, "gained_by_changes_of_spin_state_eV": 0.02, "drift_of_the_total_energy_%_of_the_kick": -3.1}], "the_slowest_flight_that_left": {"about": "In r²SCAN, after the kick of 2.918 eV. The rise, the kinetic energy and the pull are along the normal, for the centre of mass of the kicked atoms with any ligands that hung on them, less any that have broken away. Their moment is that within the PAW spheres, which hold only part of it.", "columns": ["fs", "rise_Å", "kinetic_energy_eV", "the_cell's_potential_energy_eV", "pull_back_eV_per_Å", "moment_μB"], "rows": [[22.79, 0.52, 2.4, 0.47, 1.54, 0.0], [49.19, 1.04, 1.56, 1.19, 1.65, 0.0], [82.19, 1.52, 0.8, 1.94, 1.41, 0.0], [132.79, 2.0, 0.28, 2.36, 0.61, 0.35], [220.79, 2.5, 0.11, 2.38, 0.19, 0.45], [352.79, 3.0, 0.05, 2.53, 0.08, 0.46]], "hardest_pull_eV_per_Å": 1.67, "at_a_rise_of_Å": 0.79, "as_SiHCl₂_comes_clear": {"angle_from_the_normal_deg": 21, "kinetic_energy_of_its_sideways_motion_eV": 0.0, "kinetic_energy_of_its_rotation_and_vibration_eV": 0.02, "kinetic_energy_of_the_slab_eV": 0.29, "largest_move_of_an_atom_of_the_slab_Å": 0.52}}, "tests_of_the_method": {"The frozen removal energy in r²SCAN on a Γ-centred 3×3 mesh": {"eV": 2.45, "difference_eV": 0.0, "difference_%": -0.1}}, "structure": {"about": "In Å, with atoms counted from 0.", "cell": [[11.067, 0.0, 0.0], [0.0, 11.067, 0.0], [0.0, 0.0, 26.6]], "symbols": ["Si", "Si", "Ge", "Si", "Ge", "Si", "Ge", "Ge", "Ge", "Si", "Ge", "Si", "Si", "Si", "Ge", "Ge", "H", "H", "H", "H", "H", "H", "H", "H", "H", "H", "H", "H", "H", "H", "H", "H", "Si", "Ge", "Ge", "Si", "Ge", "Si", "Si", "Ge", "Si", "Ge", "Si", "Ge", "Si", "Ge", "Ge", "Si", "Ge", "Si", "Si", "Ge", "Si", "Ge", "Ge", "Si", "Ge", "Si", "Si", "Ge", "Ge", "Ge", "Si", "Si", "Si", "Ge", "Si", "Ge", "Si", "Ge", "Si", "Ge", "H", "H", "H", "H", "Cl", "H", "H", "H", "Cl", "H", "H", "H", "H", "Cl", "Cl", "H", "Cl", "H", "Cl", "H"], "positions": [[8.3, 5.533, 2.959], [0.0, 8.3, 2.959], [8.3, 0.0, 2.959], [0.0, 2.767, 2.959], [2.767, 5.533, 2.959], [5.533, 8.3, 2.959], [2.767, 0.0, 2.959], [5.533, 2.767, 2.959], [9.683, 4.15, 4.343], [1.383, 6.917, 4.343], [9.683, 9.683, 4.343], [1.383, 1.383, 4.343], [4.15, 4.15, 4.343], [6.917, 6.917, 4.343], [4.15, 9.683, 4.343], [6.917, 1.383, 4.343], [7.483, 4.721, 2.046], [9.133, 6.326, 2.044], [0.831, 9.102, 2.049], [10.237, 7.505, 2.044], [7.467, 10.225, 2.018], [9.121, 0.841, 2.006], [10.257, 1.954, 2.036], [0.807, 3.582, 2.037], [3.584, 6.371, 2.0], [1.93, 4.685, 2.029], [6.342, 9.119, 2.042], [4.724, 7.488, 2.036], [1.928, 10.234, 2.017], [3.598, 0.842, 2.015], [6.372, 3.599, 2.017], [4.704, 1.916, 2.021], [0.032, 5.539, 5.674], [2.717, 8.308, 5.779], [11.078, 0.031, 5.759], [2.748, 2.786, 5.67], [5.542, 5.517, 5.718], [8.285, 8.279, 5.682], [5.546, 11.053, 5.692], [8.301, 2.77, 5.821], [1.367, 4.159, 7.018], [4.149, 6.887, 7.173], [1.377, 9.743, 7.172], [4.137, 1.352, 7.029], [6.882, 4.174, 7.166], [9.679, 6.892, 7.046], [6.929, 9.679, 7.079], [9.748, 1.413, 7.179], [2.724, 5.425, 8.551], [5.549, 8.31, 8.479], [2.787, 11.083, 8.508], [5.498, 2.732, 8.519], [8.299, 5.524, 8.446], [11.076, 8.286, 8.488], [8.358, 11.072, 8.522], [0.117, 2.782, 8.451], [3.631, 3.568, 9.91], [6.93, 6.913, 9.755], [4.184, 9.692, 9.802], [6.897, 1.338, 9.946], [9.718, 4.119, 9.786], [1.403, 6.907, 9.939], [9.675, 9.613, 9.861], [1.863, 1.823, 9.766], [4.254, 4.237, 12.175], [8.011, 8.508, 11.148], [5.215, 0.193, 11.17], [8.157, 2.96, 11.22], [8.508, 8.031, 13.42], [2.843, 8.354, 11.237], [0.931, 12.721, 11.922], [-0.276, 5.738, 11.209], [6.032, 6.053, 10.563], [5.154, 5.399, 12.13], [0.042, 5.234, 12.615], [1.968, 9.244, 12.133], [7.375, 9.258, 14.598], [6.926, 9.61, 11.298], [7.202, 4.096, 11.625], [5.555, -0.245, 12.543], [8.06, 6.104, 13.934], [-1.388, 6.794, 11.381], [10.562, 10.392, 10.757], [-0.307, 11.922, 11.946], [0.585, 14.102, 12.315], [10.469, 8.4, 13.866], [2.635, 4.844, 13.272], [3.77, 7.521, 12.141], [5.214, 2.85, 13.348], [-2.27, 13.464, 12.5], [2.148, 11.961, 13.393], [4.137, 1.211, 11.284]], "held_atoms": [0, 1, 2, 3, 4, 5, 6, 7, 8, 9, 10, 11, 12, 13, 14, 15, 16, 17, 18, 19, 20, 21, 22, 23, 24, 25, 26, 27, 28, 29, 30, 31], "kicked_atoms": [64, 73, 86, 88], "direction_of_the_kick": [0, 0, 1], "moves_of_over_0.2_Å_by_the_end_of_the_trial_at_2.918_eV": {"Si 64": [-0.26, 0.1, 3.5], "Ge 67": [0.12, -0.17, -0.01], "Si 70": [0.26, 0.08, -0.04], "H 73": [-0.42, 0.15, 3.99], "H 74": [0.45, -0.13, -0.09], "H 78": [0.16, -0.3, 0.3], "Cl 80": [0.22, 0.04, 0.24], "H 81": [0.21, -0.12, 0.28], "H 83": [0.33, 0.0, 0.11], "H 84": [0.26, 0.06, 0.03], "Cl 85": [-0.06, 0.29, 0.19], "Cl 86": [-0.4, -0.69, 3.48], "Cl 88": [-0.14, -0.21, 2.84], "H 89": [0.23, -0.4, -0.21], "Cl 90": [0.46, 0.15, -0.19], "H 91": [0.18, 0.2, -0.09]}}, "run_times": ["r²SCAN relaxation in VASP (92 atoms): 562 s on 32 vCPUs (AMD EPYC).", "single point in VASP (r²SCAN), 7 runs (88 to 92 atoms): 88 to 1,003 s each on 32 vCPUs (AMD EPYC, Intel Xeon).", "single points of a free atom or molecule in VASP, in several spin states (r²SCAN), 4 runs (4 atoms): 53 to 118 s each on 16 vCPUs (AMD EPYC, Intel Xeon).", "a leg of a r²SCAN trajectory in VASP, 12 runs (92 atoms): 743 to 4,616 s each on 32 vCPUs (AMD EPYC, Intel Xeon).", "single points in VASP (r²SCAN, r²SCAN+rVV10, PBEsol, RPBE), 2 runs (88 to 92 atoms): 124 to 252 s each on 32 vCPUs (AMD EPYC).", "single points of a free atom or molecule in VASP, in several spin states (r²SCAN, r²SCAN+rVV10, PBEsol, RPBE) (4 atoms): 77 s on 16 vCPUs (AMD EPYC).", "r²SCAN single point in VASP, with Bader's charges by critic2 (92 atoms): 125 s on 32 vCPUs (AMD EPYC).", "single points in VASP (r²SCAN, HSE06), 2 runs (88 to 92 atoms): 1,290 to 2,131 s each on 32 vCPUs (AMD EPYC).", "single points of a free atom or molecule in VASP, in several spin states (r²SCAN, HSE06) (4 atoms): 102 s on 16 vCPUs (AMD EPYC)."]}